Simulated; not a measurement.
{"formula": "Ag2CuF5", "space_group": "Pbam", "property": "Bader charges", "method": {"name": "r²SCAN+U (U = 3 eV on Cu), with Bader's analysis of the density", "program": "our DFT code", "known_error": "In our tests on over 100 crystals, our DFT code's and VASP's mean charges of an element differed by 0.01 e in the median, and by about 0.3 e at most, in perchlorates, where our DFT code's match a calculation with all the electrons."}, "notes": ["Sites are numbered by element in the order of the structure's list, and are given only where an element's atoms differ by 0.05 e or more.", "A Bader charge is not an oxidation state: in a salt it's usually smaller, and in an alloy it also counts how the atoms share the space.", "Our own script averages the atoms' charges, and gives any maximum of the density on a bond between two like atoms of a non-metal or metalloid to those atoms.", "Electrons between the atoms, as in an electride, count as an atom's unless the density has a maximum there.", "The remaining notes are on the crystal's structure and ground state.", "r²SCAN+U can choose the wrong magnetic order, or give one to a crystal that really has none."], "caution": "The crystal's structure or ground state is in some doubt; see the notes after the results.", "structure": {"cell": {"a": 6.45, "b": 9.27, "c": 3.245}, "sites": [["Ag", "4g", 0.0222, 0.3283, 0], ["Cu", "2b", 0, 0, 0.5], ["F", "2d", 0, 0.5, 0.5], ["F", "4g", 0.1626, 0.0837, 0], ["F", "4h", 0.1478, 0.8225, 0.5]], "relaxed_in": "r²SCAN+U (U = 3 eV on Cu)", "starting_structure": "a calculated one from the Alexandria database"}, "values": {"mean_charges_e": {"Ag": 1.04, "Cu": 1.47, "F": -0.71}, "charges_of_unlike_sites_e": {"F1": -0.64, "F2": -0.74, "F3": -0.72}, "mean_basin_volumes_Å3": {"Ag": 15.2, "Cu": 8.7, "F": 11.6}}, "ground_state": {"method": "r²SCAN+U", "program": "our DFT code", "energy_above_hull_meV_per_atom": 42, "magnetic_order": "ferromagnetic"}, "notes_on_the_results": {"notes": ["The remaining notes are on the crystal's structure and ground state.", "The crystal comes out as a metal with its U, which suits insulators: a U favours moments, and an order of charges or orbitals that would open a gap can be missed."]}, "run_times": {"this_property": ["Our DFT code, r²SCAN+U single point with Bader charges (16 atoms, 480 k-points, spin-polarised): 52 s on 16 vCPUs (AMD EPYC)."]}}